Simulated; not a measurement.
{"formula": "LaGaO3", "space_group": "I4/mcm", "property": "shifts of the vibrations at Γ with pressure", "method": {"name": "harmonic modes at Γ, from force constants by perturbation theory in r²SCAN, in cells with 2% less and more volume, with the shape and atoms relaxed", "program": "The DFT code, with our own scripts for the modes and their slopes", "known_error": "In our tests on 14 insulators without moments, half of 62 measured slopes, all under 10 cm⁻¹ per GPa, were met within 0.4, and nine in ten within 1.1."}, "notes": ["A Grüneisen parameter is −d ln ν/d ln V, and a slope is that times the frequency over the bulk modulus, both at zero pressure and 0 K.", "A line whose frequency is imaginary or zero is given no shift.", "In our tests, two codes' Grüneisen parameters differed by up to 0.15 for lines above 170 cm⁻¹, and mostly by up to 0.4 for those from 90 to 150, and none under 90 was compared. For a line near 90 cm⁻¹ that pressure softens fast, they were −5.9 and −4.4.", "Polar modes are taken at their transverse frequencies.", "A negative frequency is an imaginary one.", "The remaining notes are on the crystal's structure and ground state.", "The gap in r²SCAN is typically 20 to 30% too narrow, by our tests."], "caution": "Some of these results are doubtful; see the notes after them.", "structure": {"cell": {"a": 5.471, "c": 7.847}, "sites": [["La", "4b", 0, 0.5, 0.25], ["Ga", "4c", 0, 0, 0], ["O", "4a", 0, 0, 0.25], ["O", "8h", 0.1996, 0.6996, 0]], "relaxed_in": "r²SCAN", "starting_structure": "a calculated one from the Open Quantum Materials Database"}, "values": {"highest_mode_slope_cm-1_per_GPa": null, "highest_mode_gruneisen_parameter": null, "least_gruneisen_parameter_of_modes_from_50_cm-1": null, "modes": [{"frequency_cm-1": -94, "symmetry": "Eg", "allowed_in": "Raman", "gruneisen_parameter": null, "slope_cm-1_per_GPa": null, "kinetic_energy_and_motion": "O 93%"}, {"frequency_cm-1": 139, "symmetry": "Eu", "allowed_in": "infrared", "gruneisen_parameter": null, "slope_cm-1_per_GPa": null, "kinetic_energy_and_motion": "La 43%, O 34%, Ga 22%"}, {"frequency_cm-1": 140, "symmetry": "Eg", "allowed_in": "Raman", "gruneisen_parameter": null, "slope_cm-1_per_GPa": null, "kinetic_energy_and_motion": "La 93%"}, {"frequency_cm-1": 149, "symmetry": "B2g", "allowed_in": "Raman", "gruneisen_parameter": null, "slope_cm-1_per_GPa": null, "kinetic_energy_and_motion": "La 100%"}, {"frequency_cm-1": 163, "symmetry": "A2u", "allowed_in": "infrared", "gruneisen_parameter": null, "slope_cm-1_per_GPa": null, "kinetic_energy_and_motion": "La 46%, Ga 31%, O 23%"}, {"frequency_cm-1": 250, "symmetry": "Eu", "allowed_in": "infrared", "gruneisen_parameter": null, "slope_cm-1_per_GPa": null, "kinetic_energy_and_motion": "O 58%, Ga 41%"}, {"frequency_cm-1": 266, "symmetry": "A1g", "allowed_in": "Raman", "gruneisen_parameter": null, "slope_cm-1_per_GPa": null, "kinetic_energy_and_motion": "O 100%"}, {"frequency_cm-1": 290, "symmetry": "A2u", "allowed_in": "infrared", "gruneisen_parameter": null, "slope_cm-1_per_GPa": null, "kinetic_energy_and_motion": "O 62%, Ga 38%"}, {"frequency_cm-1": 291, "symmetry": "Eu", "allowed_in": "infrared", "gruneisen_parameter": null, "slope_cm-1_per_GPa": null, "kinetic_energy_and_motion": "Ga 63%, O 36%"}, {"frequency_cm-1": 299, "symmetry": "Eu", "allowed_in": "infrared", "gruneisen_parameter": null, "slope_cm-1_per_GPa": null, "kinetic_energy_and_motion": "O 56%, Ga 44%"}, {"frequency_cm-1": 302, "symmetry": "A1u", "allowed_in": "neither Raman nor infrared", "gruneisen_parameter": null, "slope_cm-1_per_GPa": null, "kinetic_energy_and_motion": "Ga 100%"}, {"frequency_cm-1": 333, "symmetry": "B1u", "allowed_in": "neither Raman nor infrared", "gruneisen_parameter": null, "slope_cm-1_per_GPa": null, "kinetic_energy_and_motion": "O 100%"}, {"frequency_cm-1": 412, "symmetry": "Eg", "allowed_in": "Raman", "gruneisen_parameter": null, "slope_cm-1_per_GPa": null, "kinetic_energy_and_motion": "O 99%"}, {"frequency_cm-1": 418, "symmetry": "B1g", "allowed_in": "Raman", "gruneisen_parameter": null, "slope_cm-1_per_GPa": null, "kinetic_energy_and_motion": "O 100%; stretches Ga–O"}, {"frequency_cm-1": 419, "symmetry": "A2g", "allowed_in": "neither Raman nor infrared", "gruneisen_parameter": null, "slope_cm-1_per_GPa": null, "kinetic_energy_and_motion": "O 100%; stretches Ga–O"}, {"frequency_cm-1": 438, "symmetry": "B2g", "allowed_in": "Raman", "gruneisen_parameter": null, "slope_cm-1_per_GPa": null, "kinetic_energy_and_motion": "O 100%"}, {"frequency_cm-1": 589, "symmetry": "Eu", "allowed_in": "infrared", "gruneisen_parameter": null, "slope_cm-1_per_GPa": null, "kinetic_energy_and_motion": "O 97%; stretches Ga–O"}, {"frequency_cm-1": 615, "symmetry": "A2u", "allowed_in": "infrared", "gruneisen_parameter": null, "slope_cm-1_per_GPa": null, "kinetic_energy_and_motion": "O 96%; stretches Ga–O"}, {"frequency_cm-1": 731, "symmetry": "A2g", "allowed_in": "neither Raman nor infrared", "gruneisen_parameter": null, "slope_cm-1_per_GPa": null, "kinetic_energy_and_motion": "O 100%; stretches Ga–O"}], "bulk_modulus_GPa": 192, "percent_change_of_axes_for_1_percent_of_volume": {"a": 0.37, "c": 0.26}}, "measured": ["Measured on LaGaO3 (Pnma): bulk modulus 165 GPa (second-order Birch-Murnaghan fit to published V-P data).", "Measured on LaGaO3 (Pnma): bulk modulus 172 GPa (isothermal equation of state from diffraction to 2.2 GPa)."], "ground_state": {"method": "r²SCAN", "program": "dft", "energy_above_hull_meV_per_atom": 6, "magnetic_order": "none"}, "notes_on_the_results": {"notes": ["An imaginary frequency means that in r²SCAN the crystal would distort along that vibration. Moving the atoms along the vibration at 94i cm⁻¹ would lower the space group to C2/c or C2/m, or further, depending on how its components are combined.", "No shift counts as a value, since the structure is unstable as calculated.", "Its harmonic spectrum, by frozen waves, has a mode of 94i cm⁻¹ at Γ, so the crystal may distort at 0 K, and all of this is for the undistorted structure.", "The remaining notes are on the crystal's structure and ground state.", "The crystal lies 6 meV per atom above another structure of this formula, a measured one (COD 1526869) in space group Pnma."]}, "run_times": {"this_property": ["r²SCAN relaxation in a fixed cell, 5 runs (10 atoms, 7×7×7 k-mesh): from 16 s (1 step) to 29 s (3 steps) on 4 vCPUs (AMD EPYC), summing to 1.9 min.", "r²SCAN DFPT Γ-point phonons with their ground state (10 atoms, 75 k-points): 35 s on 4 vCPUs (Intel Xeon).", "r²SCAN DFPT Γ-point phonons with their ground state, 2 runs (10 atoms, 75 k-points): 18 s each on 16 vCPUs (Intel Xeon).", "Together these used 19 vCPU-minutes."]}}